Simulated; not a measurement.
{"formula": "SrPt2In4", "space_group": "Pnma", "property": "plasma frequency and Fermi velocity", "method": {"name": "r²SCAN", "program": "The DFT code and BoltzTraP2 26.3.1", "known_error": "In our tests on 28 metals, its plasma frequencies missed the measured ones by 13% in the median and were mostly too high, most of all in the magnets Fe and FeSn, at 1.7 and 2.6 times the measured."}, "notes": ["BoltzTraP2 interpolated the bands from 1104 irreducible k-points. The sums over the Fermi surface are at 300 K, without spin–orbit coupling. The plasma frequency is Drude's, unscreened. All electrons are taken to have one mean free path λ, which isn't calculated. Correlations that make electrons heavier are left out."], "structure": {"cell": {"a": 18.563, "b": 4.612, "c": 7.307}, "sites": [["Sr", "4c", 0.1412, 0.25, 0.0268], ["Pt", "4c", 0.2167, 0.25, 0.535], ["Pt", "4c", 0.4618, 0.25, 0.7515], ["In", "4c", 0.0696, 0.25, 0.4895], ["In", "4c", 0.3083, 0.25, 0.2359], ["In", "4c", 0.3143, 0.25, 0.8283], ["In", "4c", 0.4657, 0.25, 0.3513]], "relaxed_in": "r²SCAN", "starting_structure": "a calculated one from the Alexandria database"}, "values": {"plasma_frequency_eV": 3.99, "rms_fermi_velocity_1e5_m_per_s": 5.84, "resistivity_times_mean_free_path_1e-16_ohm_m2": 19.2, "lowest_plasma_frequency_eV": 2.39, "highest_plasma_frequency_eV": 5.58, "resistivity_times_mean_free_path_along_best_axis_1e-16_ohm_m2": 10.5, "resistivity_times_mean_free_path_along_worst_axis_1e-16_ohm_m2": 46.1}, "ground_state": {"method": "r²SCAN", "program": "dft", "energy_above_hull_meV_per_atom": 20, "magnetic_order": "none"}, "notes_on_the_results": {"notes": ["The plasma frequency is 5.58 eV along b, 3.28 along c and 2.39 along a, with a root mean square of 3.99. On their own k-mesh, these sums have 0.40 states per eV and atom at the Fermi level.", "The resistivity times λ is 10.5 × 10⁻¹⁶ Ω m² along b, 25.2 along c and 46.1 along a, with a harmonic mean of 19.2."]}, "run_times": {"this_property": ["r²SCAN single point with band energies, 10 runs (28 atoms, 84 k-points): from 45 s (bands at 33 k-points) to 6.3 min (bands at 320 k-points) on 16 vCPUs (Intel Xeon), summing to 35 min.", "BoltzTraP2, band interpolation and Boltzmann transport, 5 runs (28 atoms): from 3 s (18 bands, 441 irreducible k-points) to 9 s (18 bands, 1,104 irreducible k-points) on 4 vCPUs (AMD EPYC), summing to 25 s.", "Together these used 9.5 vCPU-hours."]}}